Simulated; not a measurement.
{"formula": "ZnSnAsP", "space_group": "R3m", "property": "Bader charges", "method": {"name": "r²SCAN, with Bader's analysis of the density", "program": "our DFT code", "known_error": "In our tests on over 100 crystals, our DFT code's and VASP's mean charges of an element differed by 0.01 e in the median, and by about 0.3 e at most, in perchlorates, where our DFT code's match a calculation with all the electrons."}, "notes": ["A Bader charge is not an oxidation state: in a salt it's usually smaller, and in an alloy it also counts how the atoms share the space.", "Our own script averages the atoms' charges, and gives any maximum of the density on a bond between two like atoms of a non-metal or metalloid to those atoms.", "The values leave out spin–orbit coupling.", "The remaining notes are on the crystal's structure and ground state.", "The ground state's two gaps alone don't show whether spin–orbit coupling has inverted the bands."], "caution": "The crystal's structure or ground state is in some doubt; see the notes after the results.", "values": {"mean_charges_e": {"Zn": 0.65, "Sn": 0.84, "As": -0.66, "P": -0.83}, "mean_basin_volumes_Å3": {"Zn": 15.6, "Sn": 23.3, "As": 29.5, "P": 27.4}}, "structure": {"cell": {"a": 4.062, "c": 20.121}, "sites": [["Zn", "3a", 0, 0, 0], ["Sn", "3a", 0, 0, 0.4767], ["As", "3a", 0, 0, 0.8699], ["P", "3a", 0, 0, 0.3538]], "relaxed_in": "r²SCAN", "starting_structure": "a calculated one from the Alexandria database"}, "ground_state": {"method": "r²SCAN", "program": "our DFT code", "energy_above_hull_meV_per_atom": 39, "magnetic_order": "none"}, "notes_on_the_results": {"notes": ["The remaining notes are on the crystal's structure and ground state.", "In r²SCAN, a gap as narrow as this crystal's is often half the real one, or less."]}, "run_times": {"this_property": ["Our DFT code, r²SCAN single point with Bader charges (4 atoms, 500 k-points): 8 s on 4 vCPUs (AMD EPYC)."]}}